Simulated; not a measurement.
{"formula": "Ba2Pd6P3", "space_group": "P-62m", "property": "relaxed structure and formation energy", "method": {"name": "r²SCAN", "program": "dft", "known_error": "On compounds other than oxides and halides in our tests, it missed measured formation enthalpies by 0.06 eV per atom and volumes by 1.6% on average. Its competing phases and elements may have used any of our builds. Put on one zero, their energies agreed within 0.13 meV per atom in nine of ten, but about one magnetic run in fifty ended in another state."}, "notes": ["A learned potential took the relaxation's first steps, and DFT finished it. No distortion of lower symmetry was looked for, except any that an order of spins or orbitals brings, so the crystal may be unstable against one.", "The hull is built from a list of measured and predicted phases of these elements, in the same method. Most of those were relaxed by a learned potential and then loosely by DFT, which in a few left the potential's cell as it was.", "In our tests the cohesive energies of 22 transition metals missed by 0.4 eV per atom on average, and a compound carries its elements' errors in proportion.", "The states at the Fermi level are averaged over about 0.1 eV.", "A label such as Pd1 counts that element's sites, in the structure's order.", "The formation energy is relative to bcc Ba, fcc Pd (ferromagnetic in r²SCAN, unlike the real metal; the moments lower that metal by about 10 meV per Pd atom) and black P (measured enthalpies usually start from red P or else from white P, which lies higher).", "Our list of phases has no other structure of this formula, so none was compared."], "structure": {"cell": {"a": 7.581, "c": 4.37}, "sites": [["Ba", "2c", "1/3", "2/3", 0], ["Pd", "3f", 0.2057, 0, 0], ["Pd", "3g", 0.719, 0, 0.5], ["P", "3g", 0.3425, 0, 0.5]], "relaxed_in": "r²SCAN", "before_relaxation": {"source": "a calculated one from the Alexandria database", "space_group": "P-62m", "cell": {"a": 7.636, "c": 4.385}, "sites": [["Ba", "2c", "1/3", "2/3", 0], ["Pd", "3f", 0.206, 0, 0], ["Pd", "3g", 0.7158, 0, 0.5], ["P", "3g", 0.3432, 0, 0.5]]}}, "values": {"formation_energy_eV_per_atom": -0.755, "energy_above_hull_meV_per_atom": 80, "cohesive_energy_eV_per_atom": 4.29, "band_gap_eV": 0.0, "states_at_fermi_level_per_eV_per_atom": 0.25, "unenhanced_sommerfeld_coefficient_mJ_per_K2_per_mol_of_atoms": 0.59, "density_g_per_cm3": 7.68, "volume_Å3_per_atom": 19.77, "magnetic_order": "none", "dimensions_of_bonding": 3, "is_polar": false, "nearest_neighbours_Å": {"Pd–P": 2.4, "Ba–Pd": 3.13}, "neighbours": {"Ba": "9 Pd (3 at 3.13 and 6 at 3.51 Å) and 6 P at 3.31 Å [BaP₆ trigonal prism]", "Pd1": "2 P at 2.42 Å (129° apart), 6 Pd (2 at 2.70 and 4 at 2.90 Å) and 2 Ba at 3.13 Å", "Pd2": "3 P (2 at 2.40 and 1 at 2.85 Å, the nearest two 139° apart), 4 Pd at 2.90 Å and 4 Ba at 3.51 Å", "P": "5 Pd (2 at 2.40, 2 at 2.42 and 1 at 2.85 Å) and 4 Ba at 3.31 Å"}, "lowest_mixture_of_other_formulas": [{"formula": "BaPd8P4", "space_group": "I4/m", "share_of_atoms": 0.394, "formation_energy_eV_per_atom": -0.676, "structure_is_by_analogy": true}, {"formula": "BaPd3P", "space_group": "I4_1md", "share_of_atoms": 0.379, "formation_energy_eV_per_atom": -0.837, "structure_is_from": "OQMD"}, {"formula": "BaPdP", "space_group": "P2_1/c", "share_of_atoms": 0.227, "formation_energy_eV_per_atom": -1.107, "structure_is_from": "the Materials Project"}], "energy_above_that_mixture_meV_per_atom": 80}, "notes_on_the_results": {"notes": ["Through its 6 P, Ba shares faces with 2 Ba, edges with 3 Ba and 9 Pd, and corners with 6 Ba (Ba–P–Ba 138°) and 12 Pd. Through its 2 P, Pd1 shares edges with 2 Ba, and corners with 4 Ba and 8 Pd (Pd–P–Pd 74 to 129°). Through its 3 P, Pd2 shares edges with 4 Ba, and corners with 4 Ba and 12 Pd (Pd–P–Pd 74 to 130°).", "No lower state came from starting with parallel spins."]}, "run_times": {"relaxation_and_ground_state": ["The learned potential PET-MAD, first guess at the structure, which DFT may not use (11 atoms): 12 s on 4 vCPUs (AMD EPYC).", "r²SCAN single point, 5 runs (11 atoms): from 10 s (200 k-points, light settings) to 21 s (539 k-points) on 4 vCPUs (AMD EPYC), summing to 85 s.", "r²SCAN relaxation (11 atoms, 225 k-points, 6 steps): 12 s on 16 vCPUs (AMD EPYC).", "r²SCAN single point with band energies (11 atoms, 243 k-points, bands at 116 k-points): 15 s on 16 vCPUs (AMD EPYC).", "Together these used 14 vCPU-minutes."]}}